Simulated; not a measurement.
{"property": "adsorption energy", "adsorbate": "H", "adsorbate_name": "hydrogen atom", "adsorbate_formula": "H", "surface": "bare α-MoO₃(010)", "series": ["Adsorption of single atoms on bare α-MoO₃(010), changing the element", "Adsorption of H on bare oxides, changing the oxide"], "definition": "The energy of the slab with one adsorbate, less those of the relaxed clean slab and the free adsorbate, so that a negative one means binding. It has no zero-point, thermal or spin–orbit term.", "method": "Plane-wave PAW DFT, with a dipole correction and Gaussian smearing of 0.01 eV, extrapolated to none. r²SCAN+rVV10 relaxed the slabs at a cutoff of 570 eV with a shifted 2×2 mesh. rev-vdW-DF2, RPBE-D3, HSE06-D3 and ωB97M-V are self-consistent single points on those structures, at 510 eV (570 for ωB97M-V). D3 is the dftd3 library's, with zero damping for RPBE and Becke–Johnson damping for HSE06. The free adsorbate is in a box, at Γ. The DFT code's cutoffs are the middle of a smooth edge, and its single points have its search for lower electronic states. Its runs with the adsorbate are spin-polarised, with the total moment held.", "slab": "The slab was cut from the bulk crystal, with one double layer of octahedra, of which the lower Mo and two in three of their O are held. Its cell has 54 O and 18 Mo, and one adsorbate on one side, which is 0.77 per nm².", "search": "The learned potential PET-MAD with D3 proposed poses from 64 starts and 8 further moves. DFT took a few steps in 10 trials, and went on to relax 4. The search didn't look for reactions with the surface or for sites beneath it, which may lie lower. Starts were put in contact, so a barrier may lie between the gas and a structure here.", "known_errors": "Against 25 measured energies of small molecules on bare MgO, TiO₂ and ZnO, r²SCAN+rVV10 passed our check. It missed them by 0.12 eV on average (20% of their mean), always binding too strongly, and changes between like cases by 0.08 eV (23%). The other methods' errors in the energies were 9% in rev-vdW-DF2, 17% in RPBE-D3, 24% in HSE06-D3 and 19% in ωB97M-V. None of those adsorbates was a radical or a reactive fragment, so this case counts as unchecked. In 76 adsorptions of molecules on silicon and, less often, its oxide and nitride, mostly weak ones, the mean differences from our values corrected to CCSD(T) were 8% (0.05 eV) for r²SCAN+rVV10, 10% for rev-vdW-DF2, 12% for ωB97M-V, 15% for RPBE-D3 and 17% for HSE06-D3. In 70 random cases, two searches that were at least as thorough as this one differed by over 0.05 eV in five (by up to 1.2 eV, or about 50%), and in a sixth only one of them found a minimum with the molecule whole. So a lower structure is missed in a few per cent or more. In 25 cases, 1.3 to 2 times the area moved the energy by 0.02 eV on average (1%), and 0.19 at most. In 27 cases on nine crystalline faces, a slab half as thick again moved it by 0.01 eV on average (1%) and 0.08 at most, but on rutile TiO₂(110) the thickness moved it by up to 0.3 eV (12%).", "notes": ["The face's indices are those of the setting Pbnm. The slab is one sheet, which is too thin for a step that removes Mo."], "adsorption_energy_eV": {"r²SCAN+rVV10": -3.0, "rev-vdW-DF2": -2.99, "RPBE-D3": -2.8, "HSE06-D3": -3.01, "ωB97M-V": -2.84}, "agreement": "The 5 functionals agree on the sign. They span 0.21 eV, or 7% of r²SCAN+rVV10's value.", "the_same_from_half_of_H2_eV": {"r²SCAN+rVV10": -0.67, "rev-vdW-DF2": -0.56, "RPBE-D3": -0.51, "HSE06-D3": -0.74, "ωB97M-V": -0.49}, "in_r²SCAN+rVV10": {"geometry": {"about": "A bond here is a distance within 0.4 Å of the sum of two covalent radii, or 0.3 Å with H.", "binding": "It is bonded to 1 O of the surface.", "bonds_to_the_surface": {"adsorbate H to surface O (which had bonds to 2 Mo)": {"ang": [0.97], "bond_index_ICOBI": [0.77]}}, "height_of_its_lowest_H_over_the_outermost_O_ang": -3.03, "largest_move_in_the_slab_but_for_H_ang": {"Mo": 0.45}, "shortest_distance_to_its_periodic_images_ang": 11.04}, "parts_of_the_energy_eV": {"straining_the_slab": 1.59, "joining_the_two_in_those_shapes": -4.59}, "rVV10's_term_within_the_whole_eV": -0.03, "bader_charges_e": {"net_on_the_adsorbate's_atoms": 0.6, "at_its_closest_bonds_before_and_after": {"surface O (which had bonds to 2 Mo)": [-0.96, -1.19]}}, "shift_of_the_vacuum_level_on_adsorption_eV": -0.02, "moments_muB": {"free_adsorbate": 1.0, "clean_slab": 0.0, "slab_with_the_adsorbate": 1.0, "of_which_on_the_adsorbate_by_hirshfeld": 0.0, "largest_on_an_atom_of_the_slab": {"Mo": 0.43}}, "vibrations": {"about": "Harmonic and unscaled. The slab is fixed. Modes against the surface are rough, and those under 100 cm⁻¹ aren't listed.", "adsorbed_per_cm": [3569, 1100, 280], "change_of_zero_point_energy_on_adsorption_eV": 0.31}, "structure": {"about": "In Å, from the slab's nearest atom, with z along the outward normal.", "cell_ang": [[11.036, 0.0, 0.0], [0.0, 11.71, 0.0], [0.0, 0.0, 23.0]], "adsorbate": ["H 0.00 -0.04 -0.97"], "nearest_atoms_of_the_slab": ["O 0.00 0.00 0.00", "O 0.00 -1.94 -1.97", "O 0.00 1.94 -1.97", "O 1.84 -0.06 -2.31", "O -1.84 -0.06 -2.31", "Mo 0.00 -2.08 0.44", "Mo 0.00 2.08 0.41", "O 1.84 -1.96 -0.14", "O -1.84 -1.96 -0.14", "O 1.84 1.96 -0.16", "O -1.85 1.96 -0.16", "Mo 1.84 1.67 -2.53", "Mo -1.84 1.67 -2.53", "Mo 1.84 -2.23 -2.53", "Mo -1.84 -2.23 -2.53", "O 0.00 -1.82 2.07", "O 0.00 1.84 2.05", "O 3.68 0.08 0.16", "O -3.68 0.08 0.15"]}}, "orbital_levels_from_the_vacuum_eV": {"about": "A thin slab's edges differ from a thick crystal's, and may be those of either face. An empty level within 1.2 eV of the vacuum is left out.", "r²SCAN+rVV10": {"clean_slab_over_the_whole_zone": {"highest_filled": -8.9, "lowest_empty": -6.58}, "free_adsorbate": {"highest_filled": -7.98}, "clean_slab_on_the_mesh": {"highest_filled": -9.01, "lowest_empty": -6.4}, "with_the_adsorbate_on_the_mesh": {"highest_filled": -7.25, "lowest_empty": -6.67, "shares_of_those_on_the_adsorbate": [0.0, 0.0]}}, "HSE06": {"clean_slab_over_the_whole_zone": {"highest_filled": -9.62, "lowest_empty": -6.35}, "free_adsorbate": {"highest_filled": -8.71}, "clean_slab_on_the_mesh": {"highest_filled": -9.74, "lowest_empty": -6.15}, "with_the_adsorbate_on_the_mesh": {"highest_filled": -7.64, "lowest_empty": -6.4, "shares_of_those_on_the_adsorbate": [0.0, 0.0]}}}, "runs_below": "They are those on the slab with its adsorbate, and any that ran out of memory. The references' had like inputs, and are left out with their warnings. The first steps were stopped after six on purpose, which the DFT code can call a failure.", "run_times": ["search for poses with the learned potential PET-MAD-S 1.6.0 and D3 (73 atoms): 401 s on 16 vCPUs (Intel Xeon).", "r²SCAN+rVV10 first steps from several poses in the DFT code, 3 runs (73 atoms): 452 to 1,230 s each on 8 vCPUs (AMD EPYC).", "r²SCAN+rVV10 relaxation, 3 runs (73 atoms): 348 to 510 s each on 8 vCPUs (AMD EPYC).", "r²SCAN+rVV10 forces at displaced structures, for vibrations, in the DFT code (73 atoms): 606 s on 8 vCPUs (AMD EPYC).", "r²SCAN+rVV10 single point (73 atoms): 691 s on 8 vCPUs (AMD EPYC).", "rev-vdW-DF2 and RPBE single points (73 atoms): 438 s on 8 vCPUs (AMD EPYC).", "HSE06 single point (73 atoms): 27 s on one H200.", "ωB97M-V single point (73 atoms): 77 s on one H200."]}